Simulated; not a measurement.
{"formula": "Pt2Zn11", "space_group": "I-43m", "property": "electric field gradients and quadrupole couplings", "method": {"name": "r²SCAN", "program": "our DFT code", "known_error": "In our tests on 74 crystals, 83 quadrupole couplings of various elements lay typically 10% from the measured ones, and within 25% four times in five, though small ones can be far off."}, "notes": ["The gradients are for atoms at rest. Vzz is the tensor's principal value of largest size. A coupling is the size of eQVzz/h, for the isotope's tabulated quadrupole moment Q (Stone, IAEA, INDC(NDS)-0833, 2021). A site's number counts its element's sites in the structure's order. The gradients are calculated with harder PAW data than usual, which can change the gradients at elements other than Pt by about a tenth.", "Spin–orbit coupling is left out, which can move the gradients at and beside Pt. In our tests it moved some heavy elements' by next to nothing, and Bi's in Bi₂Se₃ by over half.", "The gradient at Pt is what is left of large parts that cancel. In our repeats of gradients over 0.3 × 10²¹ V/m² that passed our other checks, our DFT code's and VASP's sizes differed by over a quarter at 3 of 36 sites of Pd and 12 of 55 of Pt."], "caution": "Some of these results are doubtful; see the notes after them.", "values": {"sites": {"Zn1": {"Vzz_1e21_V_per_m2": 5.69, "asymmetry": 0.0, "isotope": "67Zn", "quadrupole_coupling_size_MHz": 16.8, "highest_NQR_line_MHz": 5.04}, "Zn2": {"Vzz_1e21_V_per_m2": 4.99, "asymmetry": 0.04, "isotope": "67Zn", "quadrupole_coupling_size_MHz": 14.7, "highest_NQR_line_MHz": 4.42}, "Zn3": {"Vzz_1e21_V_per_m2": -6.8, "asymmetry": 0.23, "isotope": "67Zn", "quadrupole_coupling_size_MHz": 20.1, "highest_NQR_line_MHz": 5.95}}}, "structure": {"cell": {"a": 9.03}, "sites": [["Pt", "8c", 0.1734, 0.1734, 0.1734], ["Zn", "8c", 0.3909, 0.3909, 0.3909], ["Zn", "12e", 0.3575, 0, 0], ["Zn", "24g", 0.1871, 0.1871, 0.4624]], "relaxed_in": "r²SCAN", "starting_structure": "a calculated one from the Alexandria database"}, "ground_state": {"method": "r²SCAN", "program": "our DFT code", "energy_above_hull_meV_per_atom": 0, "magnetic_order": "none"}, "notes_on_the_results": {"notes": ["At Pt, a coarser mesh of k-points changes the gradient by 15%.", "Among the atoms of Pt, Vzz lies along 4 different directions.", "By Löwdin's projections, Pt's d orbitals hold 9.35 electrons, and dxy + dx²−y² − (dxz + dyz)/2 − dz² is −0.04, with z along the axis of Vzz. These counts move charge from anions to cations, so they compare only between sites with like neighbours, and to about 0.03 electron. A positive imbalance makes Vzz more positive, but uneven p orbitals, which aren't counted, often outweigh it.", "At Zn1, Zn2 and Zn3, a coarser mesh of k-points may change the gradient by up to a quarter, or by 0.04 × 10²¹ V/m² where it is small."]}, "run_times": {"this_property": ["Our DFT code, r²SCAN single point with electric field gradients (26 atoms, 7×7×7 k-mesh, 800 eV cutoff): 60 s on 16 vCPUs (Intel Xeon).", "Our DFT code, r²SCAN single point with electric field gradients (26 atoms, 6×6×6 k-mesh, 800 eV cutoff): 3.1 min on 4 vCPUs (Intel Xeon).", "Our DFT code, r²SCAN single point (26 atoms, 7×7×7 k-mesh): 31 s on 16 vCPUs (Intel Xeon).", "Together these used 37 vCPU-minutes."]}}